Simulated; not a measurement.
{"reaction": "Sn(GeH3)Cl3 → SnCl3 + GeH3", "what": "Loss of GeH3 from trichloro(germyl)tin as a radical, in the gas", "ligands": {"GeH3": "germyl"}, "about": "Each species is calculated as one uncharged molecule in vacuum, in its lowest form found, whatever its form in a real solid, liquid or vapour. Molecules are chosen to fill series, and some have never been made.", "series": ["Loss of GeH3 from M(GeH3)Cl3 as a radical, in the gas", "Loss of X from SnCl3X as a radical, in the gas"], "method": {"program": "The DFT code, in Gaussian basis sets, with all electrons and scalar relativity (X2C).", "structures": "Shapes, conformers and spins were searched with the learned potential OrbMol-v2. The lowest few of each spin were then relaxed in PBE0-D3(BJ), which also gave the harmonic vibrations. That used x2c-TZVPPall on C and H, and the energies' basis on other atoms.", "energies": "Single points on those structures, each with a search for lower electronic states, in x2c-TZVPPall (quadruple zeta from K on) with added diffuse functions, and with no counterpoise correction. Open shells are unrestricted, and so is a singlet where that lowers it. Each species has the spin that is lowest in ωB97M-V, which is the main method. ωB97M(2) is a double hybrid.", "CCSD(T)": "On restricted Hartree–Fock orbitals, in x2c-TZVPPall, plus MP2's change on going to x2c-QZVPPall with added diffuse functions. Hf to Hg instead have cc-pwCVTZ-PP and cc-pwCVQZ-PP, with core potentials. The valence is correlated, with any shells just under it, and the rest is frozen. It isn't extrapolated to a complete basis.", "thermal_terms": "An ideal gas at 1 bar, of rigid rotors with PBE0-D3(BJ)'s unscaled harmonic vibrations. The entropy of modes under about 100 cm⁻¹ is damped by Grimme's formula. Only one conformer counts, so entropies and free energies of floppy molecules are rough. All the methods share these terms, and the spin–orbit shift.", "charges_and_bond_orders": "Intrinsic charges and spin populations come from the DFT code's own form of intrinsic atomic orbitals, and bond orders are Wiberg–Mayer indices in similar orbitals.", "spin_orbit_coupling": "Its shift is that of self-consistent two-component PBE0, in a triple-zeta basis with spin–orbit core potentials on heavy atoms. A light degenerate radical has its first-order lowering instead, and a free F, Cl or Br atom has its hydride's shift plus that lowering (an atom's from the DFT code's built-in PBE atom)."}, "check_against_measurements": "On 36 measured main-group bond enthalpies (nearly all to H, halogens or alkyls, and none of them to Ga or In), ωB97M-V is off by a mean of 10 kJ/mol (3.1%), and passes the marks that were set beforehand. Its changes between like molecules are 18% off, and 40 of the 40 clear ones have the right sign. The other methods' mean errors are PBE0-D3(BJ) 4.7% on 39, r²SCAN-D4 5.4% on 39, ωB97M(2) 3.3%, CCSD(T) 3.3% on 38. Cases that the two ωB97M functionals were probably fitted to don't count for those.", "check_of_the_search": "Of 139 random reactions that were searched again, with 2.5 times the effort and other random starts, 0 of 263 species and 2 of 32 saddles came out over 4 kJ/mol lower. The largest fall in a barrier was 41 kJ/mol (13%). The reaction enthalpies moved by a mean of 0.1 kJ/mol (0.04%). That leaves out 1 whose repeat hadn't ended.", "products_less_reactants": {"enthalpy_at_298_K_kJ_per_mol": {"ωB97M-V": 253.0, "PBE0-D3(BJ)": 252.0, "r²SCAN-D4": 238.8, "ωB97M(2)": 264.8, "CCSD(T)": 263.4}, "agreement": "The 5 values agree on its sign. They span 26 kJ/mol, or 10% of ωB97M-V's.", "its_parts_kJ_per_mol": {"ωB97M-V electronic energy": 261.9, "spin–orbit shift": 0.0, "PBE0-D3(BJ) zero-point energy": -9.9, "heating to 298 K": 1.1}, "PBE0-D3(BJ)_entropy_at_298_K_J_per_mol_K": 164, "ωB97M-V_Gibbs_energy_at_1_bar_kJ_per_mol": {"298 K": 204, "500 K": 169, "700 K": 134}, "D3(BJ)_dispersion's_part_of_PBE0's_value_kJ_per_mol": 9.4}, "the_broken_bond_in_PBE0-D3(BJ)": {"ligand": "GeH3", "distances_Å": {"Sn–Ge": 2.598}, "bond_order": 0.88, "relaxed_force_constant_N_per_m": 130, "ligand's_intrinsic_charge_e": 0.05, "ligand's_Bader_charge_e": 0.13, "electronic_energy_to_part_the_unrelaxed_fragments_kJ_per_mol": 261, "their_relaxation_afterwards_kJ_per_mol": {"the rest": -1, "the ligand": 0}}, "ceilings_on_the_rate": {"method": "A rough ceiling, as no path was searched: the equilibrium constant, times the rate at which the two products would rejoin if every collision of hard spheres 5 Å across did so, and at most kT/h. A barrier to rejoining, a change of spin or the need to line up makes the real rate lower, perhaps by powers of ten. It's the forward rate alone, in the high-pressure limit, so a small molecule at a reactor's pressure can be far slower, and a surface far faster. The rates aren't checked against measurements, and an error of 10 kJ/mol changes one 8-fold at 300 °C. The methods share their entropies, whose error can be tenfold too, and isn't in the spread.", "200 °C": {"log10_of_the_rate_per_s": {"ωB97M-V": -9.5, "PBE0-D3(BJ)": -9.4, "r²SCAN-D4": -7.9, "ωB97M(2)": -10.8, "CCSD(T)": -10.6}, "spread_across_methods_in_powers_of_ten": 2.9, "in_ωB97M-V": {"set_by": "the products' parting", "ΔH_kJ_per_mol": 251, "log10_of_the_prefactor_of_exp(−ΔH/RT)_per_s": 18.2}}, "300 °C": {"log10_of_the_rate_per_s": {"ωB97M-V": -4.6, "PBE0-D3(BJ)": -4.5, "r²SCAN-D4": -3.3, "ωB97M(2)": -5.7, "CCSD(T)": -5.5}, "spread_across_methods_in_powers_of_ten": 2.4, "in_ωB97M-V": {"set_by": "the products' parting", "ΔH_kJ_per_mol": 250, "log10_of_the_prefactor_of_exp(−ΔH/RT)_per_s": 18.2}}, "400 °C": {"log10_of_the_rate_per_s": {"ωB97M-V": -1.2, "PBE0-D3(BJ)": -1.1, "r²SCAN-D4": -0.1, "ωB97M(2)": -2.1, "CCSD(T)": -2.0}, "spread_across_methods_in_powers_of_ten": 2.0, "in_ωB97M-V": {"set_by": "the products' parting", "ΔH_kJ_per_mol": 248, "log10_of_the_prefactor_of_exp(−ΔH/RT)_per_s": 18.1}}}, "species": [{"species": "Sn(GeH3)Cl3", "name": "trichloro(germyl)tin", "formula": "H3Cl3GeSn", "spin": "singlet", "starts_relaxed": {"by the learned potential": 16, "by DFT, until clearly higher": 4}, "in_PBE0-D3(BJ)": {"bonds_to_the_centre": [{"ligand": "GeH3", "count": 1, "distances_Å": {"Sn–Ge": 2.598}, "bond_order": 0.88, "relaxed_force_constant_N_per_m": 130, "ligand's_intrinsic_charge_e": 0.05}, {"ligand": "Cl", "count": 3, "distances_Å": {"Sn–Cl": 2.319}, "bond_order": 0.83, "relaxed_force_constant_N_per_m": 222, "ligand's_intrinsic_charge_e": -0.37}], "angles_degrees": {"Cl–Sn–Cl": [106], "Cl–Sn–Ge": [113]}, "centre's_charge_e": {"intrinsic": 1.05, "Bader": 1.56}, "dipole_moment_D": 4.04, "highest_filled_level_eV": -8.6, "orbital_gap_eV": 6.3, "zero_point_energy_kJ_per_mol": 70.8, "entropy_at_298_K_J_per_mol_K": 414, "strongest_harmonic_infrared_bands_[cm⁻¹,km/mol]": [[375, 180], [753, 275], [875, 57], [2169, 38], [2193, 108]], "atoms_Å": "Sn 0.000 0.000 0.000; Ge -1.637 0.711 1.888; H -0.787 1.071 3.097; H -2.420 1.906 1.367; H -2.539 -0.481 2.166; Cl 1.468 1.689 -0.610; Cl 1.328 -1.809 0.586; Cl -1.086 -0.623 -1.952"}}, {"species": "SnCl3", "name": "tin trichloride", "formula": "Cl3Sn", "spin": "doublet", "⟨S²⟩_in_ωB97M-V": 0.755, "starts_relaxed": {"by the learned potential": 16, "by DFT, until clearly higher": 3}, "in_PBE0-D3(BJ)": {"bonds_to_the_centre": [{"ligand": "Cl", "count": 3, "distances_Å": {"Sn–Cl": 2.331}, "bond_order": 0.89, "relaxed_force_constant_N_per_m": 207, "ligand's_intrinsic_charge_e": -0.33}], "angles_degrees": {"Cl–Sn–Cl": [108]}, "centre's_charge_e": {"intrinsic": 1.0, "Bader": 1.58}, "centre's_intrinsic_spin_population": 0.59, "dipole_moment_D": 1.97, "highest_filled_level_eV": -7.72, "orbital_gap_eV": 2.65, "zero_point_energy_kJ_per_mol": 8.3, "entropy_at_298_K_J_per_mol_K": 348, "strongest_harmonic_infrared_bands_[cm⁻¹,km/mol]": [[118, 6], [345, 10], [366, 146]], "atoms_Å": "Sn 0.000 0.000 0.000; Cl -1.473 1.237 1.317; Cl 0.089 1.012 -2.099; Cl 2.119 0.175 0.958"}}, {"species": "GeH3", "name": "germyl radical", "formula": "H3Ge", "smiles": "[GeH3]", "spin": "doublet", "⟨S²⟩_in_ωB97M-V": 0.751}], "run_times": ["search over shapes, conformers and spins, with the learned potential OrbMol-v2, 3 runs (4 to 8 atoms): 14 to 23 s each on 4 vCPUs (AMD EPYC).", "PBE0-D3(BJ) relaxations and vibrations, in the DFT code, 3 runs (4 to 8 atoms): 54 to 755 s each on 4 vCPUs (AMD EPYC).", "single points in four functionals, with PBE0's charges and bond orders, in the DFT code, 3 runs (4 to 8 atoms): 15 to 149 s each on 4 vCPUs (AMD EPYC).", "PBE0 single points without and with spin–orbit coupling, in the DFT code, 3 runs (4 to 8 atoms): 8 to 43 s each on 4 vCPUs (AMD EPYC).", "CCSD(T) in a triple-zeta basis, and MP2 in a quadruple-zeta one, in the DFT code (8 atoms): 53 s on 16 vCPUs (AMD EPYC).", "CCSD(T) in a triple-zeta basis, and MP2 in a quadruple-zeta one, in the DFT code (4 atoms): 57 s on 8 vCPUs (AMD EPYC).", "CCSD(T) in a triple-zeta basis, and MP2 in a quadruple-zeta one, in the DFT code (4 atoms): 16 s on 4 vCPUs (AMD EPYC).", "PBE0-D3(BJ) single points of the two unrelaxed fragments, in the DFT code (4 atoms): 9 s on 4 vCPUs (AMD EPYC)."]}